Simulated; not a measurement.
{"property": "migration barrier of a dopant or an impurity", "host": "GaP", "host_structure": "zinc-blende", "guest": "Ca", "defect": "interstitial Ca", "charge": 2, "unpaired_electrons": 0, "choice_of_charge": "Only this charge was tried. It needn't be the stable one at a given Fermi level.", "definition": "The highest point of the lowest path that was found on which the guest can travel without end in at least one direction, counted from the defect's lowest form (a form is a relaxed local minimum), at a fixed charge and spin. As for diffusion in equilibrium, the path needn't pass through that form, though a guest that starts there has to get out of it first. The guest may take a host atom's site while that atom stays beside it (within 3.3 Å for the lowest form, unless the path has a lower one, and about 4.7 Å on the way, or 0.3 Å more in the larger cell). It leaves out the energy to form the defect, and any trapping at others.", "method": "Plane-wave PAW DFT in our DFT code, on the host's r²SCAN lattice, with the supercell fixed and all atoms free. Forms were relaxed from many starts and joined by climbing-image elastic bands, in r²SCAN at 420 eV, in 64 sites with 2×2×2 k-points. The search then went on from its low forms and hops in 216 sites with one mean-value k-point. In all it took 42 relaxations and 10 bands in r²SCAN. r²SCAN's barrier is from single points on the deciding structures, at 520 eV with 2×2×2 k-points. HSE06's adds to each of those the change from r²SCAN to HSE06 in the 64-site cell, where both relaxed the forms and the bands. HSE06 had no search of its own. The barrier has no spin polarisation. Single points at 420 eV, with the searches' k-points, then tested the lowest form and the highest saddle against r²SCAN's triplet and, if that lay under 2.5 eV above, against a start with opposite spins. Warnings about magnetism can come from those. A charged cell has a uniform background, and no correction, which would nearly cancel in a barrier. There is no zero-point, thermal, spin–orbit or added dispersion term.", "known_errors": "Against measured barriers of interstitials, r²SCAN missed 13 in covalent semiconductors, mostly silicon, by 0.11 eV on average (at worst 0.75 too low); 5 of H, Li and He in TiO₂, SnO₂ and In₂O₃ by 0.42 eV on average (at worst 1.15 too low); and 10 loosely measured ones, most in nitrides, by 0.43 eV on average (at worst 1.15 too low). HSE06 did about as well. None was of a halogen or in HfO₂, ZrO₂ or Al₂O₃, and a measured barrier can include trapping or be along a harder direction. The search can miss a lower form or path. A second one, with other random starts and twice the effort, moved 3 of 97 barriers by over 0.1 eV. VASP, on the same structures, came within 0.02 eV of 18 r²SCAN barriers of closed-shell defects in hosts with a gap, on average, and 0.11 at worst.", "migration_barrier_eV": {"r2SCAN": 1.56, "HSE06": 1.6}, "r2SCAN_barrier_is_for_travel": "in all three dimensions", "directions": {"about": "These are r²SCAN's as relaxed, and those by extent count from form A. Directions and planes are in the conventional cell, and stand for their equivalents, which together may span more dimensions than one path does. All but the lowest had a lighter search, and so are upper bounds.", "r2SCAN_barriers_by_extent_of_travel_eV": {"in all three dimensions": 1.57}}, "path": {"about": "Structures and energies here are r²SCAN's as relaxed, before the final single points, and energies count from form A. A letter stands for all of a form's copies by symmetry, and a hop may be taken either way. Up to five of the lowest forms are listed, with those on the path. Other atoms than those named may lie well off their sites.", "forms": {"A": {"r2SCAN_energy_eV": 0.0, "is": "Ca between the sites. Nearest to the guest are 4 Ga at 2.66 to 2.67 Å and 6 P at 2.78 Å."}, "B": {"r2SCAN_energy_eV": 0.25, "is": "Ca between the sites. Nearest to the guest are 4 P at 2.52 to 2.53 Å and 6 Ga at 2.91 Å."}}, "hops": [{"hop": 1, "between": ["B", "A"], "largest_moves": "Ca by 2.4 Å", "r2SCAN_energies_along_it_eV": [0.25, 0.74, 1.57, 1.04, 0.23, 0.0], "is_the_highest": true}], "a_sequence_of_hops_that_repeats": [1, 1], "at_the_highest_saddle": "Nearest to the guest are 3 P at 2.51 to 2.52 Å and 3 Ga at 2.67 Å."}, "r2SCAN_as_relaxed_by_sites_in_the_supercell_eV": {"64": 1.62, "216": 1.57, "64, for the larger cell's form and saddle": 1.62}, "structures": {"about": "The cells are the host's r²SCAN ones. The atoms are those within 4.5 Å of the guest, in Å from it, as r²SCAN relaxed them. The saddle needn't lie beside the lowest form.", "space_group": "F-43m (216)", "conventional_cell_ang": [[5.451, 0.0, 0.0], [0.0, 5.451, 0.0], [0.0, 0.0, 5.451]], "supercell_ang": [[0.0, -16.353, 0.0], [-16.353, 0.0, 0.0], [0.0, 0.0, -16.353]], "lowest_form": ["Ca 0.00 0.00 0.00", "Ga -1.54 -1.54 -1.54", "Ga 1.54 1.54 -1.54", "Ga -1.54 1.54 1.54", "Ga 1.54 -1.54 1.54", "P 0.00 0.00 2.78", "P 2.78 0.00 0.00", "P 0.00 2.78 0.00", "P 0.00 -2.78 0.00", "P -2.78 0.00 0.00", "P 0.00 0.00 -2.78"], "highest_saddle": ["Ca 0.00 0.00 0.00", "P 0.83 0.83 2.22", "P 0.83 -2.22 -0.83", "P -2.22 0.83 -0.83", "Ga -0.79 2.43 0.78", "Ga -0.79 -0.78 -2.43", "Ga 2.43 -0.78 0.78", "P -1.94 -1.94 1.94", "Ga -0.62 -0.62 3.43", "Ga -0.62 -3.43 0.62", "Ga -3.43 -0.62 0.62", "Ga 2.05 2.06 -2.06", "P 3.46 0.70 -0.70", "P 0.70 3.47 -0.70", "P 0.70 0.70 -3.47"]}, "warnings_in_any_run_including_those_set_aside": {"cutoff_below_recommended": "The cutoff of 420 eV is below the recommended 500 eV.", "neb_end_point": "The last end point is at least 0.225 eV higher than another geometry on the same side of the energy maximum, so the barrier from this end point is underestimated.", "lost_moment": "An atom or the cell lost its initial magnetic moment."}, "run_times": ["a first look at one charge, with several r²SCAN relaxations side by side, in our DFT code (65 atoms): 356 s on 16 vCPUs (AMD EPYC).", "a stretch of the search, which is many r²SCAN relaxations and elastic bands, in our DFT code, 2 runs (65 to 217 atoms): 1,532 to 2,475 s each on 16 vCPUs (AMD EPYC).", "r²SCAN single point, in our DFT code, 2 runs (65 atoms): 62 to 72 s each on 16 vCPUs (AMD EPYC).", "r²SCAN single point, at the higher cutoff and on the finer mesh, in our DFT code, 2 runs (217 atoms): 358 to 404 s each on 16 vCPUs (AMD EPYC).", "relaxations in r²SCAN and then in HSE06, in our DFT code (65 atoms): 142 s on 16 vCPUs (AMD EPYC).", "elastic bands in r²SCAN and then in HSE06, with their ends' relaxations, in our DFT code (65 atoms): 628 s on 16 vCPUs (AMD EPYC).", "HSE06 single point, in our DFT code (65 atoms): 155 s on 16 vCPUs (AMD EPYC).", "r²SCAN single points that test a closed shell against spin-polarised states, in our DFT code (217 atoms): 803 s on 16 vCPUs (AMD EPYC).", "r²SCAN and HSE06 single points that test a closed shell against spin-polarised states, in our DFT code, 2 runs (65 atoms): 755 to 956 s each on 16 vCPUs (AMD EPYC)."]}